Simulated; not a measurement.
{"formula": "BiMnO(PO4)", "space_group": "P2_1/c", "property": "Raman spectrum", "method": {"name": "harmonic modes at Γ, from force constants by displacements in r²SCAN+U", "program": "The DFT code, with our own scripts for the modes and their symmetries", "known_error": "In our tests on 11 magnets with a gap, ten of them with a U, half of 62 measured Raman lines were met within 1.2%, and nine in ten within 3.8%."}, "notes": ["Only a few kinds of bond are examined in naming a mode's motion, so it may also stretch others.", "At third order the DFT code takes a magnet only in a GGA without a U, whose gap is usually far too narrow, and the response may then be several times too large.", "Scattering by magnons is left out.", "The vibrations are calculated without spin–orbit coupling, which can shift them with such heavy atoms.", "The remaining notes are on the crystal's structure and ground state.", "In our tests on oxides of divalent Mn or Ni, the gap in r²SCAN with a U was mostly too narrow, by up to 1.8 eV.", "With spin–orbit coupling a gap in r²SCAN+U is usually too narrow, so it needn't be nearer the real one than the gap without.", "r²SCAN+U can choose the wrong magnetic order, or give one to a crystal that really has none."], "caution": "The crystal's structure or ground state is in some doubt; see the notes after the results.", "values": {"lines_allowed_by_symmetry": 48, "strongest_line_cm-1": null, "strongest_line_percent_of_area": null, "strongest_line_efficiency_1e-9_per_cm_per_sr": null, "total_efficiency_1e-9_per_cm_per_sr": null, "lines": [{"frequency_cm-1": 71, "symmetry": "Bg", "kinetic_energy_and_motion": "Bi 75%, Mn 16%"}, {"frequency_cm-1": 71, "symmetry": "Ag", "kinetic_energy_and_motion": "Bi 90%"}, {"frequency_cm-1": 80, "symmetry": "Bg", "kinetic_energy_and_motion": "O 71%, Bi 21%; turns PO₄ groups"}, {"frequency_cm-1": 85, "symmetry": "Bg", "kinetic_energy_and_motion": "Bi 69%, O 29%"}, {"frequency_cm-1": 87, "symmetry": "Ag", "kinetic_energy_and_motion": "Bi 97%"}, {"frequency_cm-1": 113, "symmetry": "Ag", "kinetic_energy_and_motion": "O 55%, Mn 22%"}, {"frequency_cm-1": 116, "symmetry": "Ag", "kinetic_energy_and_motion": "O 40%, Bi 33%, Mn 19%"}, {"frequency_cm-1": 121, "symmetry": "Bg", "kinetic_energy_and_motion": "O 67%, P 19%; shifts PO₄ groups"}, {"frequency_cm-1": 133, "symmetry": "Ag", "kinetic_energy_and_motion": "O 44%, Mn 36%, P 17%"}, {"frequency_cm-1": 136, "symmetry": "Bg", "kinetic_energy_and_motion": "Bi 55%, Mn 23%, O 18%"}, {"frequency_cm-1": 137, "symmetry": "Ag", "kinetic_energy_and_motion": "O 60%, Bi 18%, P 17%; shifts PO₄ groups"}, {"frequency_cm-1": 165, "symmetry": "Ag", "kinetic_energy_and_motion": "O 63%, Mn 28%"}, {"frequency_cm-1": 167, "symmetry": "Bg", "kinetic_energy_and_motion": "Mn 62%, Bi 21%, O 15%"}, {"frequency_cm-1": 181, "symmetry": "Ag", "kinetic_energy_and_motion": "O 48%, Mn 31%, Bi 17%"}, {"frequency_cm-1": 189, "symmetry": "Bg", "kinetic_energy_and_motion": "Mn 40%, O 27%, Bi 24%"}, {"frequency_cm-1": 190, "symmetry": "Bg", "kinetic_energy_and_motion": "Mn 54%, O 38%; stretches Mn–O"}, {"frequency_cm-1": 190, "symmetry": "Ag", "kinetic_energy_and_motion": "O 45%, Mn 43%"}, {"frequency_cm-1": 203, "symmetry": "Bg", "kinetic_energy_and_motion": "O 74%"}, {"frequency_cm-1": 217, "symmetry": "Bg", "kinetic_energy_and_motion": "O 71%, Mn 15%"}, {"frequency_cm-1": 217, "symmetry": "Ag", "kinetic_energy_and_motion": "Mn 50%, O 30%"}, {"frequency_cm-1": 246, "symmetry": "Bg", "kinetic_energy_and_motion": "O 52%, Mn 32%"}, {"frequency_cm-1": 254, "symmetry": "Ag", "kinetic_energy_and_motion": "O 89%; turns PO₄ groups"}, {"frequency_cm-1": 273, "symmetry": "Ag", "kinetic_energy_and_motion": "Mn 46%, O 45%; stretches Mn–O"}, {"frequency_cm-1": 274, "symmetry": "Bg", "kinetic_energy_and_motion": "O 45%, Mn 33%, P 18%"}, {"frequency_cm-1": 305, "symmetry": "Bg", "kinetic_energy_and_motion": "O 94%; stretches Mn–O"}, {"frequency_cm-1": 309, "symmetry": "Ag", "kinetic_energy_and_motion": "O 93%; stretches Mn–O"}, {"frequency_cm-1": 391, "symmetry": "Ag", "kinetic_energy_and_motion": "O 97%; bends PO₄ groups"}, {"frequency_cm-1": 405, "symmetry": "Bg", "kinetic_energy_and_motion": "O 97%; bends PO₄ groups"}, {"frequency_cm-1": 419, "symmetry": "Ag", "kinetic_energy_and_motion": "O 99%; bends PO₄ groups"}, {"frequency_cm-1": 431, "symmetry": "Bg", "kinetic_energy_and_motion": "O 95%; bends PO₄ groups"}, {"frequency_cm-1": 454, "symmetry": "Bg", "kinetic_energy_and_motion": "O 99%; stretches Bi–O"}, {"frequency_cm-1": 458, "symmetry": "Ag", "kinetic_energy_and_motion": "O 98%; stretches Bi–O"}, {"frequency_cm-1": 531, "symmetry": "Ag", "kinetic_energy_and_motion": "O 74%, P 26%; bends PO₄ groups"}, {"frequency_cm-1": 540, "symmetry": "Bg", "kinetic_energy_and_motion": "O 78%, P 21%; bends PO₄ groups"}, {"frequency_cm-1": 556, "symmetry": "Bg", "kinetic_energy_and_motion": "O 88%; stretches Bi–O and Mn–O"}, {"frequency_cm-1": 559, "symmetry": "Ag", "kinetic_energy_and_motion": "O 84%; bends PO₄ groups"}, {"frequency_cm-1": 567, "symmetry": "Ag", "kinetic_energy_and_motion": "O 82%, P 16%; bends PO₄ groups"}, {"frequency_cm-1": 584, "symmetry": "Bg", "kinetic_energy_and_motion": "O 82%, P 17%; bends PO₄ groups"}, {"frequency_cm-1": 590, "symmetry": "Ag", "kinetic_energy_and_motion": "O 77%, P 22%; bends PO₄ groups"}, {"frequency_cm-1": 594, "symmetry": "Bg", "kinetic_energy_and_motion": "O 80%, P 19%; bends PO₄ groups"}, {"frequency_cm-1": 948, "symmetry": "Ag", "kinetic_energy_and_motion": "O 91%; stretches P–O"}, {"frequency_cm-1": 949, "symmetry": "Bg", "kinetic_energy_and_motion": "O 97%; stretches P–O symmetrically"}, {"frequency_cm-1": 982, "symmetry": "Ag", "kinetic_energy_and_motion": "O 66%, P 34%; stretches P–O antisymmetrically"}, {"frequency_cm-1": 990, "symmetry": "Bg", "kinetic_energy_and_motion": "O 60%, P 40%; stretches P–O antisymmetrically"}, {"frequency_cm-1": 999, "symmetry": "Ag", "kinetic_energy_and_motion": "O 58%, P 42%; stretches P–O antisymmetrically"}, {"frequency_cm-1": 1011, "symmetry": "Bg", "kinetic_energy_and_motion": "O 59%, P 41%; stretches P–O antisymmetrically"}, {"frequency_cm-1": 1020, "symmetry": "Ag", "kinetic_energy_and_motion": "O 57%, P 43%; stretches P–O antisymmetrically"}, {"frequency_cm-1": 1101, "symmetry": "Bg", "kinetic_energy_and_motion": "O 57%, P 43%; stretches P–O antisymmetrically"}], "optical_modes_by_where_symmetry_allows_them": {"Raman": "24Ag + 24Bg", "infrared": "23Au + 22Bu"}}, "structure": {"cell": {"a": 5.37, "b": 11.371, "c": 7.634, "beta": 112.29}, "sites": [["Bi", "4e", 0.0643, 0.0969, 0.1861], ["Mn", "4e", 0.4432, 0.0896, 0.8119], ["P", "4e", 0.1867, 0.6501, 0.9795], ["O", "4e", 0.1198, 0.172, 0.5991], ["O", "4e", 0.2347, 0.0232, 0.9852], ["O", "4e", 0.27, 0.5783, 0.838], ["O", "4e", 0.2709, 0.5823, 0.1677], ["O", "4e", 0.3179, 0.727, 0.5078]], "relaxed_in": "r²SCAN+U (U = 1.7 eV on Mn)", "starting_structure": "a measured one from the Crystallography Open Database"}, "ground_state": {"method": "r²SCAN+U", "program": "dft", "energy_above_hull_meV_per_atom": 0, "magnetic_order": "antiferromagnetic"}, "notes_on_the_results": {"notes": ["The run for the Raman lines' strengths gave no result.", "A separate calculation of its harmonic spectrum, by frozen waves, found no imaginary mode at its own wavevectors.", "The remaining notes are on the crystal's structure and ground state.", "The ground state's band edges weren't searched for again with spin–orbit coupling, so its gap with that may be too wide."]}, "run_times": {"this_property": ["r²SCAN+U finite-difference Γ-point phonons with their ground state (64 atoms, 12 k-points, spin-polarised): 2.3 h on 16 vCPUs (AMD EPYC).", "PBEsol single point (64 atoms, 12 k-points, spin-polarised): 11 s on 16 vCPUs (AMD EPYC).", "PBEsol DFPT Raman tensors and χ⁽²⁾ with their ground state, stopped by an error (64 atoms, 18 k-points, spin-polarised): 30 min on 16 vCPUs (AMD EPYC).", "Together these used 44 vCPU-hours."]}}